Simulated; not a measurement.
{"formula": "Ba3Zn2Al4", "space_group": "C2/m", "property": "optical response and colour of a metal", "method": {"name": "r²SCAN", "program": "dft", "known_error": "In our tests on 21 metals, its reflectance near 633 nm missed the measured one by 4 percentage points in the median, but by 19 to 28 in copper, TiN and AuAl₂, and in an earlier test by 38 in VN."}, "notes": ["The spectrum is that of independent particles, without local fields or spin–orbit coupling. The free electrons' damping isn't calculated, but taken as 0.1 eV. The transitions between bands are smeared by 0.1 eV, and their lifetimes, which would smooth peaks and dips, are left out.", "A reflectance is a flat surface's at normal incidence, and the colour is that of its mirror reflection in daylight. They and ε are means over polarisations. The film is free-standing and has that mean ε, and the sunlight is AM1.5G. The sphere is far smaller than the wavelength, and a value for a range is a mean over photon energy. The dip is the lowest clear local minimum from 390 to 750 nm, and its place is only rough.", "The lowest plasmon is taken as the first energy at which ε₁ rises through zero with an ε₂ under 2, or under 5 if that zero is sharp. The strongest peak of energy loss can lie far higher. Over 8 eV ε₁ often grazes zero, so the plasmon can be many eV wide, and another zero could have counted. Its energy hasn't been tested against measurement."], "values": {"unscreened_plasma_energy_of_free_electrons_eV": 2.32, "least_unscreened_plasma_energy_over_polarisations_eV": 1.8, "polarisation_of_plasmon_and_onset": "in the direction in which the crystal conducts best", "lowest_plasmon_eV": 10.14, "interband_onset_eV": null, "reflectance_percent": {"450 nm": 49, "550 nm": 50, "633 nm": 47, "650 nm": 47}, "permittivity_at_633_nm": {"ε1": 3.5, "ε2": 16}, "dip_in_reflectance": {"wavelength_nm": 660, "reflectance_percent": 47}, "interband_ε2": {"0.5 eV": 44, "0.75 eV": 39, "1 eV": 28, "1.25 eV": 19, "1.5 eV": 17, "2 eV": 16, "3 eV": 12, "5 eV": 4.8}, "colour_CIELAB": {"L*": 75, "a*": -2, "b*": 0, "C*": 2}, "sunlight_absorbed_by_an_opaque_piece_percent": 48, "daylight_through_a_10_nm_film_percent": 28, "width_of_hyperbolic_range_eV": 0.0, "absorption_of_a_small_sphere_in_water_um2_per_um3": {"400 to 700 nm": 17, "700 to 1350 nm": 6.7}, "mean_interband_ε2_from_800_to_2500_nm": 28}, "structure": {"cell": {"a": 12.565, "b": 4.437, "c": 10.136, "beta": 111.97}, "sites": [["Ba", "2a", 0, 0, 0], ["Ba", "4i", 0.4178, 0, 0.3143], ["Zn", "4i", 0.2996, 0, 0.7056], ["Al", "4i", 0.1783, 0, 0.4379], ["Al", "4i", 0.2641, 0, 0.9409]], "relaxed_in": "r²SCAN", "starting_structure": "a calculated one from the Alexandria database"}, "ground_state": {"method": "r²SCAN", "program": "dft", "energy_above_hull_meV_per_atom": 40, "magnetic_order": "none"}, "notes_on_the_results": {"notes": ["The free electrons' plasma energy is 2.32 eV (2.7 along b, 2.4 at 12° from c and 1.8 at 34° from a). The plasmon is given for light polarised in the direction in which the crystal conducts best. That polarisation's ε₁ first rises through zero at 0.37 eV, but with an ε₂ of 53 that is too damped to count as a plasmon. The lowest zero that is sharp, or has little loss, is the plasmon at 10.14 eV.", "For light polarised in the direction in which the crystal conducts best, the ε₂ of the transitions between bands is already over 1 at 0.3 eV, the lowest energy that is looked at, so no onset is given. A clear window, in which it stays under 1 just above the plasmon, is looked for only where the plasmon lies under 5 eV.", "At 633 nm, by axis, ε is −0.31 + 14i at 22° from c, 3.3 + 20i along b and 7.5 + 14i at 44° from a. Depending on the polarisation, the reflectance runs from 43 to 51%, a contrast of 8 points.", "The absorption of a small sphere of it in water has no strong, clear peak between 0.5 and 5 eV, but rises to 122 μm² per μm³ by 5 eV. The sphere's plasmon needs ε₁ near −3.5 and a small ε₂.", "From 0.33 eV to 2.00 eV, ε₁ is negative for one polarisation and positive for another, and that is the widest of several such stretches. But to count as hyperbolic it has to be larger in size than ε₂ in both, and no such range is 0.05 eV wide. Within that stretch it comes nearest at 0.80 eV, where ε is −9.2 + 40i at 28° from c and 5.7 + 26i at 50° from a."]}, "run_times": {"this_property": ["r²SCAN single point with independent-particle optics (9 atoms, 240 k-points, 120-point k-mesh for the optics, 121 bands, k·p interpolation between the k-points): 2.0 min on 4 vCPUs (AMD EPYC)."]}}